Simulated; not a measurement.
{"formula": "Rb3TbY2Te6", "space_group": "C2/m", "property": "refractive index and optical absorption", "method": {"name": "r²SCAN+rVV10 by independent particles, moved to HSE06's gap, without excitons, local fields, phonons or spin–orbit coupling", "program": "our DFT code", "known_error": "We have no test with 4f electrons held in the core, and in our tests on 54 other crystals with direct gaps over 1.2 eV, it missed the refractive index measured below the gap by 3% on average."}, "notes": ["If p, d or f levels of Te form a band edge, spin–orbit coupling mixes them, which can brighten a weak or forbidden transition, though not one that parity forbids. The 4f electrons of Tb are held in the core, so every transition from or to them is missing, and the real crystal can absorb light below these onsets.", "The onsets share the error of HSE06's gap. In our tests on six semiconductors with 4f electrons in the core, HSE06's gap was narrower than the measured one, mostly an edge of absorption, by 0.35 eV on average and by up to 0.6.", "Coordinates of k are in the reciprocal axes of the conventional cell.", "The remaining notes are on the crystal's structure and ground state.", "Tb is calculated as trivalent, with its 4f electrons held in the core, so their moment and levels are left out. Its PAW file is pslibrary's, regenerated with an added f projector that was set by agreement with VASP.", "The gap in r²SCAN+rVV10 is typically 20 to 30% too narrow, by our tests.", "With spin–orbit coupling a gap in r²SCAN+rVV10 is usually too narrow, so it needn't be nearer the real one than the gap without.", "The ground state's values with spin–orbit coupling are our DFT code's without it, plus the changes that VASP finds in r²SCAN, since our DFT code can't add it with our PAW files that hold 4f electrons in the core."], "caution": "Some of these results are doubtful; see the notes after them.", "structure": {"cell": {"a": 7.777, "b": 13.471, "c": 8.824, "beta": 107.08}, "sites": [["Rb", "2a", 0, 0, 0], ["Rb", "4g", 0, 0.3335, 0], ["Tb", "2d", 0, 0.5, 0.5], ["Y", "4h", 0, 0.1667, 0.5], ["Te", "4i", 0.2336, 0, 0.7022], ["Te", "8j", 0.2343, 0.3331, 0.7023]], "relaxed_in": "r²SCAN+rVV10", "starting_structure": "a calculated one from the Alexandria database"}, "values": {"refractive_index_at_long_wavelengths": 2.45, "electronic_permittivity": 6.02, "refractive_index_at_589_nm": 2.73, "refractive_index_at_589_nm_by_polarisation": {"perpendicular to the ab plane": 2.56, "along a": 2.81, "along b": 2.81}, "birefringence_at_long_wavelengths": 0.142, "birefringence_at_589_nm": 0.253, "abbe_number": null, "onset_of_direct_absorption_at_1_per_μm_eV": 2.93, "onset_above_band_gap_eV": 0.95, "onset_of_direct_absorption_at_10_per_μm_eV": 2.98, "direct_absorption_at_589_nm_per_μm": 0, "efficiency_of_an_ideal_solar_cell_0.5_μm_thick_by_direct_absorption_percent": 3.4}, "ground_state": {"method": "r²SCAN+rVV10", "program": "our DFT code", "energy_above_hull_meV_per_atom": 0, "magnetic_order_without_4f_moments": "none"}, "notes_on_the_results": {"notes": ["Every transition is moved up by 0.42 eV, which makes the least direct gap 2.64 eV, as in HSE06. The band gap in HSE06 is 1.98 eV, and without phonons nothing is absorbed between the two.", "The transition across r²SCAN+rVV10's least direct gap, at a point near k = (0, 0.83, 0), is forbidden or nearly so: its Kane energy 2|p|²/m is under 0.01 eV. The first transition at that point whose mean Kane energy is 1 eV or more lies 0.52 eV higher.", "The polarisations' onsets lie close together: their spread, from where one reaches 1 per μm to where all do, is 0.02 eV.", "Up to 10 eV, the mean ε₂, smoothed by 0.1 eV, has peaks of 11 at 3.3 eV, 8.7 at 5.3 eV and 8.1 at 6.4 eV.", "The mean index rises by 0.3206 from 656 to 486 nm, for an Abbe number of 5.4, which doesn't count, since the crystal absorbs at or near those wavelengths.", "Sunlight (AM1.5G) offers 15.0 mA/cm² above the band gap of 1.98 eV, of which a film 500 nm thick on a mirror, with no reflection at its front, absorbs 2.3 by direct transitions. With only the radiative loss of a perfect absorber with that gap, a film's efficiency would be 3.4%. With so indirect a gap a real film also absorbs with a phonon's help, as silicon does, and could be far more efficient.", "Spin–orbit coupling, which is left out, narrows the least direct gap by an estimated 0.12 eV, and may move the onsets by as much.", "The remaining notes are on the crystal's structure and ground state.", "The ground state's band edges weren't searched for again with spin–orbit coupling, so its gap with that may be too wide."]}, "run_times": {"this_property": ["Our DFT code, HSE06 single point with band energies (12 atoms, 3×3×3 k-mesh, bands at 8 k-points): 7.3 min on 16 vCPUs (Intel Xeon).", "Our DFT code, r²SCAN+rVV10 single point with independent-particle optics (12 atoms, 45 k-points, 168 bands, k·p interpolation between the k-points): 2.7 min on 4 vCPUs (Intel Xeon).", "Our DFT code, r²SCAN+rVV10 single point with independent-particle optics (12 atoms, 45 k-points, 1 k-point for the optics, 41 empty bands): 83 s on 4 vCPUs (Intel Xeon).", "Together these used 2.2 vCPU-hours."]}}